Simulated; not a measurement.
{"formula": "Ta6Mo5Sn", "space_group": "Immm", "property": "relaxed structure and formation energy", "method": {"name": "r²SCAN", "program": "dft", "known_error": "On alloys and other crystals with few anions or none in our tests, it missed measured formation enthalpies by 0.05 eV per atom and volumes by 1.5% on average. Its competing phases and elements may have used any of our builds. Put on one zero, their energies agreed within 0.13 meV per atom in nine of ten, but about one magnetic run in fifty ended in another state."}, "notes": ["A learned potential took the relaxation's first steps, and DFT finished it. No distortion of lower symmetry was looked for, except any that an order of spins or orbitals brings, so the crystal may be unstable against one.", "The values with spin–orbit coupling rest on a further run, with no atom moved. All the others leave it out.", "The hull is built from a list of measured and predicted phases of these elements, in the same method. Most of those were relaxed by a learned potential and then loosely by DFT, which in a few left the potential's cell as it was.", "In our tests the cohesive energies of 22 transition metals missed by 0.4 eV per atom on average, and a compound carries its elements' errors in proportion.", "The states at the Fermi level are averaged over about 0.1 eV.", "A label such as Ta1 counts that element's sites, in the structure's order.", "The formation energy is relative to bcc Ta, bcc Mo and grey Sn.", "Our list of phases has no other structure of this formula, so none was compared.", "r²SCAN puts grey tin, the reference for Sn, about 0.1 eV per atom too far below white tin, the metal (against the real difference in Mehl et al., arXiv:2010.07168). So a metal's formation energy can be about 0.1 eV too high for each Sn atom, as our fit to measured intermetallics also finds, with a wide scatter. That changes its energy above the hull only where elemental Sn is a competing phase."], "structure": {"cell": {"a": 4.577, "b": 6.534, "c": 13.733}, "sites": [["Ta", "4g", 0, 0.2321, 0], ["Ta", "8l", 0, 0.2567, 0.3286], ["Mo", "2b", 0, 0.5, 0.5], ["Mo", "4i", 0, 0, 0.1687], ["Mo", "4j", 0.5, 0, 0.3396], ["Sn", "2c", 0.5, 0.5, 0]], "relaxed_in": "r²SCAN", "before_relaxation": {"source": "a calculated one from the Alexandria database", "space_group": "Immm", "cell": {"a": 4.596, "b": 6.572, "c": 13.774}, "sites": [["Ta", "4g", 0, 0.2316, 0], ["Ta", "8l", 0, 0.2567, 0.3286], ["Mo", "2b", 0, 0.5, 0.5], ["Mo", "4i", 0, 0, 0.1689], ["Mo", "4j", 0.5, 0, 0.3391], ["Sn", "2c", 0.5, 0.5, 0]]}}, "values": {"formation_energy_eV_per_atom": -0.153, "energy_above_hull_meV_per_atom": 22, "cohesive_energy_eV_per_atom": 6.75, "band_gap_eV": 0.0, "states_at_fermi_level_per_eV_per_atom": 0.58, "unenhanced_sommerfeld_coefficient_mJ_per_K2_per_mol_of_atoms": 1.38, "density_g_per_cm3": 13.62, "volume_Å3_per_atom": 17.11, "magnetic_order": "none", "formation_energy_with_spin_orbit_eV_per_atom": -0.161, "band_gap_with_spin_orbit_eV": 0.0, "states_at_fermi_level_with_spin_orbit_per_eV_per_atom": 0.58, "dimensions_of_bonding": 3, "is_polar": false, "nearest_neighbours_Å": {"Ta–Mo": 2.75, "Ta–Sn": 2.88}, "neighbours": {"Ta1": "6 Mo (2 at 2.75, 2 at 2.77 and 2 at 2.81 Å), 2 Sn at 2.88 Å and 6 Ta (1 at 3.03, 4 at 3.28 and 1 at 3.50 Å)", "Ta2": "7 Mo at 2.76 to 2.84 Å, 1 Sn at 2.89 Å and 6 Ta at 3.15 to 3.35 Å", "Mo1": "8 Ta (4 at 2.75 and 4 at 2.84 Å), 4 Mo at 3.26 Å and 2 Sn at 3.27 Å", "Mo2": "8 Ta (2 at 2.76, 2 at 2.77 and 4 at 2.79 Å) and 6 Mo (2 at 3.26, 2 at 3.27 and 2 at 3.28 Å)", "Mo3": "8 Ta (2 at 2.80, 2 at 2.81 and 4 at 2.84 Å), 2 Sn at 3.18 Å and 4 Mo (2 at 3.27 and 2 at 3.28 Å)", "Sn": "8 Ta (4 at 2.88 and 4 at 2.89 Å) and 6 Mo (4 at 3.18 and 2 at 3.27 Å)"}, "lowest_mixture_of_other_formulas": [{"formula": "TaMo", "space_group": "Pm-3m", "share_of_atoms": 0.833, "formation_energy_eV_per_atom": -0.199, "structure_is_from": "OQMD"}, {"formula": "Ta13Sn3", "space_group": "Pmmm", "share_of_atoms": 0.103, "formation_energy_eV_per_atom": -0.091, "structure_is_from": "our own calculations"}, {"formula": "Sn", "share_of_atoms": 0.064}], "energy_above_that_mixture_meV_per_atom": 22}, "notes_on_the_results": {"notes": ["The relaxed crystal is itself among the listed phases, one built by analogy with a form of Ta₆Mo₅Al.", "No lower state came from starting with parallel or opposed spins."]}, "run_times": {"relaxation_and_ground_state": ["The learned potential PET-MAD, first guess at the structure, which DFT may not use (12 atoms): 10 s on 4 vCPUs (Intel Xeon).", "r²SCAN single point, 10 runs (12 atoms): from 9 s (160 k-points, light settings) to 63 s (160 k-points, spin-polarised, light settings) on 4 vCPUs, summing to 4.3 min.", "r²SCAN single point (12 atoms, 480 k-points): 17 s on 16 vCPUs (AMD EPYC).", "r²SCAN relaxation (12 atoms, 192 k-points, 5 steps): 11 s on 16 vCPUs (AMD EPYC).", "r²SCAN single point with band energies (12 atoms, 240 k-points, bands at 194 k-points): 14 s on 16 vCPUs (AMD EPYC).", "r²SCAN single point with density of states (12 atoms, 135 k-points, 1,080-point k-mesh for the density of states): 11 s on 16 vCPUs (AMD EPYC).", "r²SCAN+SOC single point with density of states (12 atoms, 135 k-points, 1,080-point k-mesh for the density of states): 34 s on 16 vCPUs (AMD EPYC).", "Together these used 41 vCPU-minutes."]}}